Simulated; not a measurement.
{"material": "amorphous Hf₂Ta₂O₉ on monolayer MoS₂", "family": "amorphous insulators on monolayer channels", "design": {"channel": "MoS2", "host": "Ta", "guest": "Hf", "share": 0.5, "nitrogen": 0}, "what": "one periodic stack of amorphous Hf₂Ta₂O₉ and monolayer MoS₂, with two interfaces", "formula": "Hf16Mo12Ta16H8O76S24", "method": "A stack is periodic, with one perfect trigonal prismatic sheet of 12 formula units between the two faces of a film of the insulator. The film was melted and quenched alone by the learned potential PET-MAD, with every mass set to 25 u, and four hydrogens on each face, which extra anions balance (two H₂O in an oxide). Restraints kept it within 21 Å, the anions apart, and each hydrogen on an anion near its face. That potential, with D3's dispersion, laid the sheet on the film and set the stack's height. Then r²SCAN+rVV10 relaxed its atoms for up to about eight steps at Γ, and r²SCAN at one other k-point lined up the sheet and the film's middle by the potentials at their atoms. The insulator's edges are medians over 6 cells of the glass alone, which PET-MAD quenched and r²SCAN relaxed. They are from PBE0 with 1/ε∞ of exact exchange, in one snapshot of PET-MAD's zero-point and 300 K vibrations. The sheet is cut from the 2H crystal, as r²SCAN+rVV10 relaxes that. Its edges are the free sheet's in HSE06, each moved as spin–orbit coupling moves r²SCAN's. The code is our DFT code, but for the crystal, the spin–orbit shifts and the glass's ε∞, which are VASP's.", "check_against_measurements": {"summary": "This method failed its check, against 20 barriers for holes by photoemission on MoS₂ and WS₂ of one or more layers. A change of insulator was 1.31 eV off (root mean square), where 0.5 was allowed and predicting no change gives 1.28. The values were 1.0 eV off, and the worst, one each of TiO₂ and ZnO, 2.5 eV. Three changes of channel on silica were 0.95 eV off, against 0.57. Six conduction edges by internal photoemission were from 0.4 eV too low to 1.4 eV too high. These figures are from before hydrogen was tethered to the anions in the melt. The channel's gap, which the barrier for electrons subtracts, is unchecked, as are the density, the permittivity and the bonds.", "properties": {}}, "caveats": ["The barriers rest on the dipoles of the film's faces, which the potential and the assumed amount of hydrogen set, and the standard errors leave that out. The potential feels no long-range field, and nothing keeps a film unpolarised. So a stack's barriers are for the film's middle, between faces whose own can differ by 2 eV. An insulator that is grown on a sheet may meet it quite differently, and its screening of the sheet's gap isn't included.", "A stack has a gap if r²SCAN gives it over 0.3 eV at its one k-point. The others are averaged in, and the mean is unsound if they are the majority.", "By our own rule, a cell is partly crystallised if its cations' strongest Bragg peak is over half a perfect crystal's. Glassy ones have 0.15 to 0.4 of it, and some lie between.", "The hybrid's gaps of these glasses can miss those of real films by about 2 eV either way. Silica's is 9.9 eV against a measured 8.9 (Afanas'ev and Stesmans, 2000).", "The quick quench leaves defects in some films, such as molecules of water, or silicon with under four anions."], "against_photoemission": "This very pair wasn't compared. In the check's Hf₀.₆₄Al₀.₃₆O₁.₈₂ on multilayer MoS₂, the barrier for holes is 0.34 eV below one group's measured value. In the check's HfO₂ on multilayer MoS₂, the barrier for holes is 0.19 eV above the median of 2 series of measurements (whose values span 0.2 eV). This design may miss by another amount.", "this_stack": {"electron_barrier_ev": 1.487, "hole_barrier_ev": 2.303, "r2scan_gap_at_one_k_point_ev": 2.149}, "mean_of_all_stacks": {"electron_barrier_ev": 1.535, "hole_barrier_ev": 2.255, "percent_with_a_gap": 100.0}, "partly_crystallised": false, "strongest_bragg_peak_of_the_cations": 0.248, "closest_pair_across_without_hydrogen": {"atoms": "S–O", "angstrom": 3.14}, "hydrogens_on_no_anion": 0, "oxygens_with_two_or_more_hydrogens": 2, "quench_ps": 14.4, "structure_from_learned_potential": {"lattice_angstrom": [[11.0, 0.0, 0.0], [-5.5, 9.526, 0.0], [0.0, 0.0, 26.927]], "sites_fractional": [["Mo", 0.1661, 0.6731, 0.0573], ["S", 0.8345, 0.3409, 0.9992], ["S", 0.8336, 0.341, 0.1146], ["Mo", 0.3334, 0.0076, 0.057], ["S", 0.0009, 0.6744, 0.9994], ["S", 0.9996, 0.6738, 0.1147], ["Mo", 0.1667, 0.1736, 0.0572], ["S", 0.8341, 0.8408, 0.9995], ["S", 0.8341, 0.8409, 0.1149], ["Mo", 0.3326, 0.5062, 0.0577], ["S", 0.0003, 0.1737, 0.9995], ["S", 0.0004, 0.1739, 0.1149], ["Mo", 0.5002, 0.8402, 0.0576], ["S", 0.167, 0.507, 0.9998], ["S", 0.1659, 0.5067, 0.1151], ["Mo", 0.5003, 0.3411, 0.0565], ["S", 0.1665, 0.0072, 0.9993], ["S", 0.1669, 0.0075, 0.1149], ["Mo", 0.6671, 0.6738, 0.0572], ["S", 0.3328, 0.3406, 0.9995], ["S", 0.334, 0.3398, 0.1148], ["Mo", 0.8341, 0.0072, 0.0572], ["S", 0.4984, 0.6728, 0.0004], ["S", 0.5004, 0.6736, 0.1153], ["Mo", 0.6672, 0.1741, 0.0567], ["S", 0.3335, 0.8398, 0.9998], ["S", 0.333, 0.8406, 0.1149], ["Mo", 0.834, 0.5075, 0.0568], ["S", 0.5001, 0.1739, 0.9989], ["S", 0.5012, 0.1762, 0.114], ["Mo", 0.0005, 0.8406, 0.0571], ["S", 0.6675, 0.5079, 0.9992], ["S", 0.667, 0.5069, 0.1145], ["Mo", 0.0003, 0.3402, 0.0572], ["S", 0.6669, 0.006, 0.9996], ["S", 0.6676, 0.0081, 0.1148], ["O", 0.0882, 0.8123, 0.7395], ["O", 0.6703, 0.1302, 0.7157], ["O", 0.23, 0.0822, 0.494], ["O", 0.5185, 0.3327, 0.2738], ["O", 0.7102, 0.0671, 0.533], ["Hf", 0.7211, 0.7434, 0.3379], ["Hf", 0.3337, 0.7291, 0.5992], ["O", 0.3391, 0.5811, 0.7607], ["O", 0.6102, 0.7027, 0.8979], ["Ta", 0.715, 0.8933, 0.7866], ["Ta", 0.551, 0.0751, 0.5532], ["O", 0.653, 0.8707, 0.6222], ["O", 0.9699, 0.9919, 0.45], ["O", 0.7025, 0.4063, 0.481], ["O", 0.9861, 0.5064, 0.6642], ["O", 0.4371, 0.0558, 0.2175], ["Hf", 0.6172, 0.7038, 0.5665], ["O", 0.0639, 0.8078, 0.8511], ["Hf", 0.5277, 0.9854, 0.6736], ["Ta", 0.1048, 0.1471, 0.4934], ["O", 0.0577, 0.5421, 0.7573], ["O", 0.4693, 0.316, 0.6787], ["Ta", 0.8524, 0.794, 0.4747], ["O", 0.4538, 0.9551, 0.4985], ["O", 0.2488, 0.4582, 0.6782], ["Hf", 0.0081, 0.4854, 0.5897], ["O", 0.712, 0.8444, 0.5038], ["Ta", 0.1534, 0.4435, 0.739], ["Ta", 0.0831, 0.9761, 0.3288], ["O", 0.8115, 0.192, 0.3689], ["O", 0.9668, 0.2089, 0.45], ["O", 0.877, 0.893, 0.7367], ["O", 0.6153, 0.8349, 0.7226], ["O", 0.4191, 0.9443, 0.5989], ["O", 0.8408, 0.0809, 0.7834], ["O", 0.7598, 0.4276, 0.7127], ["O", 0.4433, 0.6105, 0.6169], ["O", 0.4602, 0.6906, 0.4447], ["O", 0.9059, 0.4537, 0.4122], ["O", 0.2022, 0.0306, 0.2748], ["O", 0.4859, 0.1173, 0.4276], ["Hf", 0.3083, 0.1151, 0.4206], ["Hf", 0.0027, 0.7874, 0.5925], ["O", 0.2997, 0.2454, 0.6032], ["O", 0.6455, 0.9936, 0.424], ["O", 0.1623, 0.9416, 0.3849], ["O", 0.7256, 0.565, 0.3534], ["Ta", 0.6437, 0.4578, 0.6674], ["O", 0.8891, 0.5704, 0.563], ["O", 0.5273, 0.4536, 0.4193], ["Hf", 0.5094, 0.4174, 0.3377], ["O", 0.9174, 0.8218, 0.3087], ["O", 0.4727, 0.7646, 0.5428], ["Hf", 0.8539, 0.0455, 0.3964], ["O", 0.8249, 0.811, 0.5963], ["O", 0.1334, 0.2913, 0.7758], ["O", 0.6209, 0.6159, 0.6907], ["O", 0.7359, 0.9393, 0.3285], ["O", 0.9937, 0.8352, 0.5204], ["O", 0.984, 0.4294, 0.5144], ["O", 0.2974, 0.3986, 0.3435], ["O", 0.8542, 0.6382, 0.7723], ["O", 0.0693, 0.0363, 0.7917], ["O", 0.8973, 0.0429, 0.6651], ["Ta", 0.0129, 0.3986, 0.4507], ["Ta", 0.7435, 0.4784, 0.4155], ["O", 0.8879, 0.6944, 0.6636], ["Ta", 0.9615, 0.6224, 0.7214], ["Hf", 0.3689, 0.4689, 0.4557], ["O", 0.5337, 0.6043, 0.3164], ["O", 0.6671, 0.1193, 0.6215], ["O", 0.6509, 0.3195, 0.3695], ["O", 0.9918, 0.0942, 0.5508], ["Ta", 0.2819, 0.1244, 0.6569], ["Ta", 0.9843, 0.8403, 0.794], ["O", 0.605, 0.5144, 0.5983], ["O", 0.5728, 0.8607, 0.8315], ["O", 0.9236, 0.2787, 0.6094], ["O", 0.2016, 0.5197, 0.5806], ["Ta", 0.6961, 0.4526, 0.5498], ["O", 0.7195, 0.6292, 0.5175], ["O", 0.3615, 0.199, 0.351], ["O", 0.2441, 0.2594, 0.4325], ["O", 0.9707, 0.2757, 0.7113], ["Hf", 0.4403, 0.6333, 0.6969], ["O", 0.3774, 0.7679, 0.6727], ["Ta", 0.6188, 0.1328, 0.3791], ["O", 0.802, 0.8145, 0.8244], ["Ta", 0.0031, 0.1191, 0.7383], ["O", 0.555, 0.2454, 0.5494], ["O", 0.7259, 0.3825, 0.6197], ["O", 0.8744, 0.6701, 0.4341], ["O", 0.1986, 0.4922, 0.4325], ["O", 0.1446, 0.964, 0.6233], ["Hf", 0.8112, 0.2863, 0.6743], ["Ta", 0.5532, 0.8582, 0.4774], ["Hf", 0.3144, 0.4208, 0.5801], ["O", 0.1651, 0.141, 0.7016], ["O", 0.1415, 0.7109, 0.5935], ["O", 0.0243, 0.0994, 0.3502], ["Hf", 0.7815, 0.8247, 0.6704], ["O", 0.7593, 0.8217, 0.4065], ["Hf", 0.8345, 0.0702, 0.5949], ["O", 0.2073, 0.3433, 0.5139], ["O", 0.3891, 0.0473, 0.6826], ["O", 0.4559, 0.5164, 0.525], ["Hf", 0.4154, 0.1306, 0.28], ["O", 0.5169, 0.0532, 0.3224], ["H", 0.2814, 0.4753, 0.337], ["H", 0.2135, 0.3158, 0.3554], ["H", 0.3846, 0.9789, 0.1953], ["H", 0.7343, 0.9953, 0.3015], ["H", 0.69, 0.7237, 0.8766], ["H", 0.0573, 0.721, 0.8611], ["H", 0.5699, 0.6064, 0.9079], ["H", 0.5468, 0.794, 0.8591]]}, "structure_after_r2scan": {"lattice_angstrom": [[11.0, 0.0, 0.0], [-5.5, 9.526, 0.0], [0.0, 0.0, 26.927]], "sites_fractional": [["Mo", 0.1535, 0.7305, 0.0499], ["S", 0.8202, 0.3973, 0.9919], ["S", 0.8204, 0.3972, 0.1079], ["Mo", 0.3205, 0.0646, 0.0498], ["S", 0.9871, 0.7307, 0.992], ["S", 0.987, 0.7307, 0.1079], ["Mo", 0.1538, 0.2308, 0.0496], ["S", 0.8204, 0.8972, 0.9919], ["S", 0.8205, 0.8974, 0.1078], ["Mo", 0.3203, 0.5643, 0.0498], ["S", 0.9869, 0.2306, 0.9918], ["S", 0.9873, 0.2307, 0.1077], ["Mo", 0.4872, 0.8976, 0.05], ["S", 0.1537, 0.5642, 0.9918], ["S", 0.1535, 0.5638, 0.1078], ["Mo", 0.4872, 0.3975, 0.0497], ["S", 0.1537, 0.064, 0.9918], ["S", 0.1539, 0.0645, 0.1078], ["Mo", 0.6536, 0.7307, 0.0498], ["S", 0.3207, 0.3979, 0.9917], ["S", 0.3204, 0.3974, 0.1077], ["Mo", 0.8204, 0.064, 0.0498], ["S", 0.487, 0.7314, 0.9922], ["S", 0.487, 0.7306, 0.1079], ["Mo", 0.6536, 0.2308, 0.0499], ["S", 0.3204, 0.8975, 0.992], ["S", 0.3203, 0.8977, 0.1077], ["Mo", 0.8205, 0.564, 0.05], ["S", 0.4871, 0.2308, 0.9918], ["S", 0.4871, 0.2314, 0.1078], ["Mo", 0.9873, 0.8975, 0.0499], ["S", 0.6544, 0.5644, 0.992], ["S", 0.6536, 0.5639, 0.1078], ["Mo", 0.987, 0.3973, 0.0498], ["S", 0.6536, 0.0639, 0.9919], ["S", 0.6541, 0.0643, 0.1079], ["O", 0.0894, 0.7931, 0.7446], ["O", 0.6748, 0.1087, 0.7177], ["O", 0.2402, 0.0645, 0.497], ["O", 0.5274, 0.321, 0.2771], ["O", 0.7136, 0.0466, 0.5352], ["Hf", 0.7336, 0.7294, 0.3397], ["Hf", 0.3378, 0.7101, 0.6005], ["O", 0.3408, 0.5611, 0.7626], ["O", 0.5585, 0.6484, 0.8892], ["Ta", 0.7142, 0.8775, 0.7882], ["Ta", 0.5546, 0.0562, 0.555], ["O", 0.6565, 0.8551, 0.6245], ["O", 0.9783, 0.9731, 0.4523], ["O", 0.7113, 0.3898, 0.4844], ["O", 0.9893, 0.4882, 0.6674], ["O", 0.4603, 0.0586, 0.2184], ["Hf", 0.6216, 0.6858, 0.5686], ["O", 0.0531, 0.7877, 0.8561], ["Hf", 0.5344, 0.9643, 0.675], ["Ta", 0.1124, 0.1265, 0.4962], ["O", 0.059, 0.5235, 0.7605], ["O", 0.4725, 0.2982, 0.6816], ["Ta", 0.8588, 0.7763, 0.4771], ["O", 0.4583, 0.936, 0.5001], ["O", 0.2487, 0.4401, 0.6798], ["Hf", 0.0135, 0.4678, 0.5925], ["O", 0.7177, 0.8261, 0.506], ["Ta", 0.1542, 0.425, 0.7409], ["Ta", 0.0992, 0.9662, 0.332], ["O", 0.8219, 0.1774, 0.3726], ["O", 0.975, 0.1891, 0.453], ["O", 0.8772, 0.8738, 0.7395], ["O", 0.6172, 0.8177, 0.7232], ["O", 0.4238, 0.9244, 0.6005], ["O", 0.8445, 0.0642, 0.7855], ["O", 0.7624, 0.4092, 0.7155], ["O", 0.4472, 0.5924, 0.6189], ["O", 0.4691, 0.6728, 0.447], ["O", 0.9111, 0.4322, 0.4163], ["O", 0.2156, 0.0166, 0.2771], ["O", 0.4998, 0.1056, 0.4307], ["Hf", 0.3206, 0.1017, 0.4237], ["Hf", 0.0068, 0.7687, 0.595], ["O", 0.3026, 0.2269, 0.6068], ["O", 0.6523, 0.9747, 0.4253], ["O", 0.1748, 0.9288, 0.3884], ["O", 0.7342, 0.5509, 0.3576], ["Ta", 0.6464, 0.4403, 0.6702], ["O", 0.8937, 0.5531, 0.5666], ["O", 0.5347, 0.4313, 0.4233], ["Hf", 0.5199, 0.4037, 0.3409], ["O", 0.9335, 0.81, 0.3132], ["O", 0.4781, 0.7466, 0.5445], ["Hf", 0.8657, 0.0302, 0.398], ["O", 0.8275, 0.7917, 0.5993], ["O", 0.1384, 0.2731, 0.777], ["O", 0.6227, 0.5973, 0.6932], ["O", 0.7491, 0.9255, 0.33], ["O", 0.9997, 0.8194, 0.5236], ["O", 0.9792, 0.4009, 0.519], ["O", 0.3152, 0.4003, 0.356], ["O", 0.8514, 0.6199, 0.7739], ["O", 0.0644, 0.0151, 0.7957], ["O", 0.9004, 0.0247, 0.668], ["Ta", 0.0168, 0.3772, 0.4554], ["Ta", 0.7512, 0.4601, 0.4185], ["O", 0.8925, 0.6772, 0.6666], ["Ta", 0.9634, 0.6049, 0.7246], ["Hf", 0.3745, 0.4511, 0.4579], ["O", 0.5459, 0.59, 0.3182], ["O", 0.6711, 0.1024, 0.6234], ["O", 0.661, 0.3044, 0.3709], ["O", 0.9961, 0.0765, 0.5533], ["Ta", 0.2862, 0.1045, 0.6599], ["Ta", 0.98, 0.8195, 0.7979], ["O", 0.6087, 0.4965, 0.601], ["O", 0.5683, 0.8497, 0.8304], ["O", 0.9283, 0.2609, 0.6129], ["O", 0.2058, 0.5006, 0.5823], ["Ta", 0.701, 0.4346, 0.5527], ["O", 0.7258, 0.6118, 0.5203], ["O", 0.3687, 0.185, 0.3537], ["O", 0.2489, 0.2397, 0.4355], ["O", 0.9731, 0.2567, 0.7136], ["Hf", 0.4413, 0.6137, 0.6988], ["O", 0.3788, 0.7473, 0.6741], ["Ta", 0.6283, 0.117, 0.3811], ["O", 0.7932, 0.7923, 0.826], ["Ta", 0.005, 0.1004, 0.7406], ["O", 0.5595, 0.2274, 0.5521], ["O", 0.7283, 0.3636, 0.6225], ["O", 0.8822, 0.6515, 0.4378], ["O", 0.2032, 0.4774, 0.4397], ["O", 0.1503, 0.9451, 0.6254], ["Hf", 0.8131, 0.2679, 0.6768], ["Ta", 0.5603, 0.8418, 0.4791], ["Hf", 0.3185, 0.4015, 0.582], ["O", 0.1668, 0.1145, 0.7053], ["O", 0.1456, 0.692, 0.5957], ["O", 0.038, 0.0882, 0.3533], ["Hf", 0.7838, 0.8071, 0.673], ["O", 0.7688, 0.8052, 0.4085], ["Hf", 0.8399, 0.0543, 0.5971], ["O", 0.2128, 0.3232, 0.5168], ["O", 0.3967, 0.0295, 0.6837], ["O", 0.4614, 0.4981, 0.5274], ["Hf", 0.4275, 0.1185, 0.2815], ["O", 0.5261, 0.0386, 0.3243], ["H", 0.3007, 0.4685, 0.3384], ["H", 0.2278, 0.3125, 0.3616], ["H", 0.4332, 0.0086, 0.1877], ["H", 0.7455, 0.9797, 0.3027], ["H", 0.6445, 0.6642, 0.8731], ["H", 0.0498, 0.7104, 0.8738], ["H", 0.4935, 0.5495, 0.8862], ["H", 0.533, 0.7738, 0.8553]]}, "definitions": "The barrier for holes is the channel's valence edge less the insulator's, and that for electrons is the insulator's conduction edge less the channel's. By our own rule, the glass's valence edge passes over one filled level for every 20 anions, which in oxides usually puts it 0.2 to 0.7 eV under the highest, and with nitrogen can put it further. Its conduction edge passes over up to as many empty levels that are spread over fewer than ten atoms.", "run_times": ["r²SCAN and HSE06 on the channel in our DFT code, 2 runs (3 to 12 atoms): 8 to 30 s each on 16 vCPUs (AMD EPYC, Intel Xeon).", "melt, quench and vibrations of the glass with PET-MAD, 6 runs (104 atoms): 1,534 to 1,599 s each on 4 vCPUs (AMD EPYC).", "r²SCAN relaxation of the glass in our DFT code, 6 runs (104 atoms): 231 to 659 s each on 16 vCPUs (AMD EPYC, Intel Xeon).", "levels of the glass in our DFT code, once with HSE06 and twice with dielectric-dependent PBE0, 6 runs (104 atoms): 315 to 992 s each on 16 vCPUs (AMD EPYC, Intel Xeon).", "melt and quench of the film with PET-MAD, 16 runs (116 atoms): 1,601 to 2,113 s each on 4 vCPUs (AMD EPYC).", "relaxation of the sheet on the film with PET-MAD and D3, 16 runs (152 atoms): 332 to 629 s each on 4 vCPUs (AMD EPYC).", "r²SCAN+rVV10 relaxation of the stack in our DFT code, 16 runs (152 atoms): 73 to 117 s each on 16 vCPUs (AMD EPYC)."]}